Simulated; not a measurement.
{"formula": "C15H14O2", "space_group": "P-1", "property": "electric field gradients and quadrupole couplings", "method": {"name": "r²SCAN+rVV10", "program": "dft", "known_error": "In our tests on 74 crystals, 83 quadrupole couplings of various elements lay typically 10% from the measured ones, and within 25% four times in five, though small ones can be far off."}, "notes": ["The gradients are for atoms at rest. Vzz is the tensor's principal value of largest size. A coupling is the size of eQVzz/h, for the isotope's tabulated quadrupole moment Q (Stone, IAEA, INDC(NDS)-0833, 2021). A site's number counts its element's sites in the structure's order.", "Our tests had no ²H. Where water or a CH₃, NH₃ or NH₄ group turns, a measured coupling is an average, and can be far smaller.", "The remaining notes are on the crystal's structure and ground state.", "In a crystal of molecules, the gap in r²SCAN+rVV10 was typically 35 to 45% narrower than by G₀W₀ in our tests."], "structure": {"cell": {"a": 7.17, "b": 7.167, "c": 10.8, "alpha": 88.21, "beta": 88.1, "gamma": 82.3}, "sites": [["C", "2i", 0.0645, 0.0978, 0.1924], ["C", "2i", 0.0592, 0.1954, 0.0783], ["C", "2i", 0.0891, 0.8845, 0.7252], ["C", "2i", 0.1085, 0.693, 0.9532], ["C", "2i", 0.0876, 0.6137, 0.3008], ["C", "2i", 0.2293, 0.179, -0.0069], ["C", "2i", 0.2558, 0.7713, 0.7573], ["C", "2i", 0.2647, 0.6789, 0.8732], ["C", "2i", 0.2559, 0.6736, 0.3592], ["C", "2i", 0.2617, 0.6927, 0.4859], ["C", "2i", 0.4211, 0.7408, 0.5435], ["C", "2i", 0.4285, 0.7569, 0.6773], ["C", "2i", 0.4144, 0.7106, 0.2873], ["C", "2i", 0.4174, 0.2335, 0.531], ["C", "2i", 0.4255, 0.2432, 0.6597], ["H", "2i", -0.0218, 0.5942, 0.3706], ["H", "2i", 0.0274, 0.7198, 0.2331], ["H", "2i", 0.0813, 0.9622, 0.6372], ["H", "2i", 0.1158, 0.6152, 0.041], ["H", "2i", 0.1251, 0.4815, 0.2523], ["H", "2i", 0.1408, 0.6654, 0.5431], ["H", "2i", 0.193, 0.0097, 0.218], ["H", "2i", 0.2201, 0.2951, 0.9248], ["H", "2i", 0.2434, 0.0474, 0.9428], ["H", "2i", 0.279, 0.2101, 0.3902], ["H", "2i", 0.3035, 0.2172, 0.7161], ["H", "2i", 0.3567, 0.1784, 0.046], ["H", "2i", 0.3952, 0.5939, 0.8986], ["H", "2i", 0.4121, 0.7006, 0.1871], ["O", "2i", 0.2569, 0.199, 0.4818], ["O", "2i", 0.4181, 0.2404, 0.2721]], "relaxed_in": "r²SCAN+rVV10", "starting_structure": "a measured one from the Crystallography Open Database"}, "values": {"sites": {"C1": {"Vzz_1e21_V_per_m2": 2.88, "asymmetry": 0.05}, "C2": {"Vzz_1e21_V_per_m2": 3.41, "asymmetry": 0.22}, "C3": {"Vzz_1e21_V_per_m2": 3.19, "asymmetry": 0.16}, "C4": {"Vzz_1e21_V_per_m2": 2.71, "asymmetry": 0.15}, "C5": {"Vzz_1e21_V_per_m2": 0.77, "asymmetry": 0.5}, "C6": {"Vzz_1e21_V_per_m2": 0.82, "asymmetry": 0.31}, "C7": {"Vzz_1e21_V_per_m2": 2.21, "asymmetry": 0.43}, "C8": {"Vzz_1e21_V_per_m2": 3.07, "asymmetry": 0.17}, "C9": {"Vzz_1e21_V_per_m2": 2.34, "asymmetry": 0.32}, "C10": {"Vzz_1e21_V_per_m2": 3.1, "asymmetry": 0.2}, "C11": {"Vzz_1e21_V_per_m2": 1.27, "asymmetry": 0.6}, "C12": {"Vzz_1e21_V_per_m2": 4.57, "asymmetry": 0.29}, "C13": {"Vzz_1e21_V_per_m2": 3.19, "asymmetry": 0.22}, "C14": {"Vzz_1e21_V_per_m2": -3.5, "asymmetry": 0.32}, "C15": {"Vzz_1e21_V_per_m2": 2.03, "asymmetry": 0.3}, "H1": {"Vzz_1e21_V_per_m2": 2.8, "asymmetry": 0.04, "isotope": "2H", "quadrupole_coupling_size_MHz": 0.194, "highest_NQR_line_MHz": 0.147}, "H2": {"Vzz_1e21_V_per_m2": 2.77, "asymmetry": 0.03, "isotope": "2H", "quadrupole_coupling_size_MHz": 0.192, "highest_NQR_line_MHz": 0.145}, "H3": {"Vzz_1e21_V_per_m2": 2.78, "asymmetry": 0.06, "isotope": "2H", "quadrupole_coupling_size_MHz": 0.192, "highest_NQR_line_MHz": 0.147}, "H4": {"Vzz_1e21_V_per_m2": 2.87, "asymmetry": 0.07, "isotope": "2H", "quadrupole_coupling_size_MHz": 0.198, "highest_NQR_line_MHz": 0.152}, "H5": {"Vzz_1e21_V_per_m2": 2.74, "asymmetry": 0.01, "isotope": "2H", "quadrupole_coupling_size_MHz": 0.189, "highest_NQR_line_MHz": 0.143}, "H6": {"Vzz_1e21_V_per_m2": 2.85, "asymmetry": 0.07, "isotope": "2H", "quadrupole_coupling_size_MHz": 0.197, "highest_NQR_line_MHz": 0.151}, "H7": {"Vzz_1e21_V_per_m2": 2.84, "asymmetry": 0.06, "isotope": "2H", "quadrupole_coupling_size_MHz": 0.197, "highest_NQR_line_MHz": 0.15}, "H8": {"Vzz_1e21_V_per_m2": 2.8, "asymmetry": 0.04, "isotope": "2H", "quadrupole_coupling_size_MHz": 0.194, "highest_NQR_line_MHz": 0.147}, "H9": {"Vzz_1e21_V_per_m2": 2.75, "asymmetry": 0.03, "isotope": "2H", "quadrupole_coupling_size_MHz": 0.19, "highest_NQR_line_MHz": 0.144}, "H10": {"Vzz_1e21_V_per_m2": 2.71, "asymmetry": 0.18, "isotope": "2H", "quadrupole_coupling_size_MHz": 0.187, "highest_NQR_line_MHz": 0.149}, "H11": {"Vzz_1e21_V_per_m2": 2.91, "asymmetry": 0.07, "isotope": "2H", "quadrupole_coupling_size_MHz": 0.201, "highest_NQR_line_MHz": 0.155}, "H12": {"Vzz_1e21_V_per_m2": 2.74, "asymmetry": 0.03, "isotope": "2H", "quadrupole_coupling_size_MHz": 0.189, "highest_NQR_line_MHz": 0.143}, "H13": {"Vzz_1e21_V_per_m2": 2.89, "asymmetry": 0.06, "isotope": "2H", "quadrupole_coupling_size_MHz": 0.2, "highest_NQR_line_MHz": 0.153}, "H14": {"Vzz_1e21_V_per_m2": 2.85, "asymmetry": 0.05, "isotope": "2H", "quadrupole_coupling_size_MHz": 0.197, "highest_NQR_line_MHz": 0.15}, "O1": {"Vzz_1e21_V_per_m2": 13.5, "asymmetry": 0.53, "Vzz_axis": "at 54° to the line to its nearest atom, an H", "isotope": "17O", "quadrupole_coupling_size_MHz": 8.37, "highest_NQR_line_MHz": 2.39}, "O2": {"Vzz_1e21_V_per_m2": -15.6, "asymmetry": 0.04, "Vzz_axis": "at 88° to its shortest bond (to C)", "isotope": "17O", "quadrupole_coupling_size_MHz": 9.64, "highest_NQR_line_MHz": 2.89}}}, "ground_state": {"method": "r²SCAN+rVV10", "program": "dft", "energy_above_hull_meV_per_atom": 152, "magnetic_order": "none"}, "notes_on_the_results": {"notes": ["By Löwdin's projections, O1's p orbital along the axis of Vzz holds 1.35 electrons, and the two across it 1.74 each on average; O2's p orbital along the axis of Vzz holds 1.82 electrons, and the two across it 1.46 each on average. These counts move charge from anions to cations, so they compare only between sites with like neighbours, and to about 0.03 electron. In our tests such counts followed large changes of a gradient, but not always those of about 10%.", "The remaining notes are on the crystal's structure and ground state.", "Its volume ends 9% smaller than in the measured structure from which it began. The calculation leaves out thermal and zero-point expansion."]}, "run_times": {"this_property": ["r²SCAN+rVV10 single point with electric field gradients (62 atoms, 80 k-points): 16 s on 16 vCPUs (AMD EPYC).", "r²SCAN+rVV10 single point (62 atoms, 80 k-points): 30 s on 16 vCPUs (AMD EPYC).", "Together these used 12 vCPU-minutes."]}}